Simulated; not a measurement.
{"formula": "Ca3Fe2Si3O12", "space_group": "Ia-3d", "property": "electric field gradients and quadrupole couplings", "method": {"name": "r²SCAN+U (U = 2.5 eV on Fe)", "program": "dft", "known_error": "In our tests on 74 crystals, none a known magnet or with a U, 83 quadrupole couplings lay typically 10% from the measured ones, but small ones can be far off, and in four salts with nearly degenerate d orbitals Fe's Mössbauer splittings were mostly 1.6 to 3 times too large."}, "notes": ["The gradients are for atoms at rest. Vzz is the tensor's principal value of largest size. A coupling is the size of eQVzz/h, for the isotope's tabulated quadrupole moment Q (Stone, IAEA, INDC(NDS)-0833, 2021).", "The gradients are those of the magnetic state, whose order, uneven filling of the orbitals or slight distortion can give a site a gradient or an asymmetry that the structure's symmetry forbids. Where it makes a site's atoms differ, the largest is given. An NQR line leaves out the hyperfine field of that order, which would split it.", "The remaining notes are on the crystal's structure and ground state.", "In our tests on oxides, the gap in r²SCAN with a U missed measured ones by 0.5 eV on average, and was about as often too wide as too narrow.", "r²SCAN+U can choose the wrong magnetic order, or give one to a crystal that really has none."], "values": {"sites": {"Ca": {"Vzz_1e21_V_per_m2": -3.37, "asymmetry": 0.3, "isotope": "43Ca", "quadrupole_coupling_size_MHz": 3.33, "highest_NQR_line_MHz": 0.707}, "Fe": {"Vzz_1e21_V_per_m2": 2.97, "asymmetry": 0.0}, "Si": {"Vzz_1e21_V_per_m2": -1.57, "asymmetry": 0.0}, "O": {"Vzz_1e21_V_per_m2": 6.49, "asymmetry": 0.45, "Vzz_axis": "towards a neighbouring Si", "isotope": "17O", "quadrupole_coupling_size_MHz": 4.02, "highest_NQR_line_MHz": 1.16}}}, "structure": {"cell": {"a": 12.071}, "sites": [["Ca", "24c", 0.125, 0, 0.25], ["Fe", "16a", 0, 0, 0], ["Si", "24d", 0.375, 0, 0.25], ["O", "96h", 0.0395, 0.049, 0.6558]], "relaxed_in": "r²SCAN+U (U = 2.5 eV on Fe)", "starting_structure": "a measured one from the Crystallography Open Database"}, "ground_state": {"method": "r²SCAN+U", "program": "dft", "energy_above_hull_meV_per_atom": 0, "magnetic_order": "antiferromagnetic"}, "notes_on_the_results": {"notes": ["By Löwdin's projections, O's p orbital along the axis of Vzz holds 1.64 electrons, and the two across it 1.77 each on average. These counts move charge from anions to cations, so they compare only between sites with like neighbours, and to about 0.03 electron. In our tests an imbalance of under 0.2 electron followed the gradient poorly."]}, "run_times": {"this_property": ["r²SCAN+U single point with electric field gradients (160 atoms, 32 k-points, spin-polarised): 5.5 min on 16 vCPUs (AMD EPYC).", "r²SCAN+U single point (160 atoms, 32 k-points, spin-polarised): 23 min on 16 vCPUs (AMD EPYC).", "Together these used 7.7 vCPU-hours."]}}